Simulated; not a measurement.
{"formula": "Ag3NpS4", "space_group": "P2/c", "property": "magnetic ground state among collinear orders", "method": {"name": "r²SCAN", "program": "dft", "known_error": "On compounds of Ce, Yb and the actinides in our tests, it told rightly whether a magnet has a net moment or is an antiferromagnet in 29 of 41, and gave moments to 30 of 43 that have no magnetic order."}, "notes": ["The moments are spins alone, and a site's is that within a sphere whose radius is about 0.4 of its atom's shortest bond.", "A label such as Ag1 counts that element's sites, in the structure's order.", "The values with spin–orbit coupling rest on a further run, with no atom moved and the spins started along c. All the others leave it out. A small change in an actinide's spin doesn't show that the coupling matters little.", "A partly filled 5f shell has several states in r²SCAN, and a calculation can end in one that is up to 0.1 eV per atom above the lowest, with another gap and another ranking of the magnetic orders.", "The moments on neptunium are the spins alone, without the orbital moment, which opposes the spin and is usually as large or larger. The real moments on neptunium, and their order, may be quite different, or they may vanish.", "The fillings of the 5f orbitals in these states weren't compared, so some of the difference between them may not be a coupling of the spins.", "r²SCAN puts the filled 5f levels of neptunium too high and the empty ones too low, which can close a gap.", "r²SCAN can give a metal moments that are too large, or that the real one lacks, and can choose the wrong order."], "caution": "Some of these results are doubtful; see the notes after them.", "structure": {"cell": {"a": 6.734, "b": 7.671, "c": 6.84, "beta": 113.09}, "sites": [["Ag", "2e", 0, 0.1377, 0.25], ["Ag", "2e", 0, 0.6378, 0.25], ["Ag", "2f", 0.5, 0.3684, 0.25], ["Np", "2f", 0.5, 0.8535, 0.25], ["S", "4g", 0.2474, 0.3817, 0.4886], ["S", "4g", 0.2569, 0.1092, 0.9864]], "relaxed_in": "r²SCAN", "starting_structure": "a calculated one from the Alexandria database"}, "values": {"magnetic_order": "antiferromagnetic", "kind_of_order_is_decided_in_this_method": true, "net_moment_μB_per_formula_unit": 0.0, "site_moments_μB": {"Ag1": [0.04, -0.04], "Ag3": [0.03, -0.03], "Np": [2.9, -2.9], "S1": [0.09, -0.09, 0.05, -0.05], "S2": [0.07, -0.07, 0.02, -0.02]}, "with_spin_orbit": {"sizes_of_spin_moments_μB": {"Np": 2.72}}, "without_it_on_the_same_k_points": {"sizes_of_spin_moments_μB": {"Np": 2.9}}, "list_of_orders": [{"order": "the ground state's order (spins opposed in half of the Np–Np pairs at 4.09 Å, half at 6.41 Å and half at 6.64 Å)", "energy_meV_per_magnetic_atom": -132}, {"order": "spins opposed in all of the Np–Np pairs at 4.09 Å, none at 6.41 Å and all at 6.64 Å", "energy_meV_per_magnetic_atom": -13.6}, {"order": "spins opposed in none of the Np–Np pairs at 4.09 Å, all at 6.41 Å and none at 6.64 Å", "energy_meV_per_magnetic_atom": -11.7}, {"order": "spins opposed in all of the Np–Np pairs at 4.09 Å, all at 6.41 Å and all at 6.64 Å", "energy_meV_per_magnetic_atom": -5.1}, {"order": "parallel spins", "energy_meV_per_magnetic_atom": 0}]}, "ground_state": {"method": "r²SCAN", "program": "dft", "energy_above_hull_meV_per_atom": 39}, "notes_on_the_results": {"notes": ["By their coarse meshes of k-points, the list's energies can be several meV off.", "Spins are opposed in half of the Np–Np pairs at 4.09 Å. The spins form (1 0 −1) layers 2.8 Å apart, two up and two down.", "This is the lowest state found from 18 collinear starts. The list's distances and energies, per Np, are from rougher runs with fewer k-points, on one structure close to the final one. With the two compared states relaxed and with the full k-points, this state lies 103 meV per Np below parallel spins. The list leaves out further states, from −4.5 up.", "In its magnetic order, a distortion shifts atoms by up to 0.02 Å, which is averaged out in the structure that is given."]}}